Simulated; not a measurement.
{"series": "Core levels of the products of the adsorption of GeH4 on the metals, nitrides and oxides that meet in selective deposition", "what_changes": "the surface", "about": "These values are gathered from the members' own records, and the series may have further members that aren't given here. A pair of members is compared in the methods that have both. The methods disagree on it if two put it in opposite orders, each by more than any stated margin, and it's otherwise too close to tell if one is within that margin. Signs are counted likewise. A percentage is null where the mean size is within the margin. Agreement between methods doesn't show that they're right.", "quantities": [{"quantity": "Ge 3d5/2 binding energy from the Fermi level, in eV", "methods_and_checks": ["Plane-wave PAW DFT in VASP 6.6.1, as the difference of total energies with and without a core hole, corrected on a surface for the hole's periodic images. Each functional takes the same structure, which r²SCAN+rVV10 in our DFT code relaxed, mostly from a learned potential's proposal. Each element's binding energies are tied to one measured line, so the functionals' agreement on their size shows little, and it's their changes between members that test them. The runs have a frozen core, and on our test molecules r²SCAN's 2p shifts of Al, Si, P and S were on average 6 to 7% larger than all-electron PySCF's, by up to 0.6 eV, and some metals' were off by as large a share or more. A small shift whose initial- and final-state parts nearly cancel can be off by a larger one. A member with unlike atoms of an element gives the sort that its note names. Unless the quantity names an element, that atom can be of another element from one member to the next, as the one that binds comes first. Outside metals each face has its own zero, its vacuum level, so a change of binding energy between faces includes that of their potentials, and spectra wouldn't show it as it stands. Members can differ in their site and coverage, and their own records have the known errors."], "members": [{"member": "bare Cu(111)", "note": "3d5/2 of Ge in GeH3, bonded to 3 H, and to 3 Cu of the surface; its sort is unchecked against measurements", "r²SCAN": 29.29, "RPBE": 29.39, "PBEsol": 29.34}, {"member": "bare Co(0001)", "note": "3d5/2 of Ge in GeH, bonded to H, and to 3 Co of the surface; its sort is unchecked against measurements", "r²SCAN": 28.88, "RPBE": 29.03, "PBEsol": 29.03}, {"member": "bare Ru(0001)", "note": "3d5/2 of Ge in GeH, bonded to H, and to 3 Ru of the surface; its sort is unchecked against measurements", "r²SCAN": 28.63, "RPBE": 28.79, "PBEsol": 28.8}, {"member": "Ru(0001), with a quarter layer of O in hcp hollows (2×2)", "note": "3d5/2 of Ge in GeH3, bonded to 3 H, and to 3 Ru of the surface; its sort is unchecked against measurements", "r²SCAN": 29.2, "RPBE": 29.32, "PBEsol": 29.26}, {"member": "bare Mo(110)", "note": "3d5/2 of Ge in GeH, bonded to H, and to 4 Mo of the surface; its sort is unchecked against measurements", "r²SCAN": 28.39, "RPBE": 28.57, "PBEsol": 28.58}, {"member": "Mo(110), with half a layer of O in threefold hollows (2×1)", "note": "3d5/2 of Ge in GeH3, bonded to 3 H, and to 3 Mo of the surface; its sort is unchecked against measurements", "r²SCAN": 29.17, "RPBE": 29.28, "PBEsol": 29.23}, {"member": "bare W(110)", "note": "3d5/2 of Ge in GeH, bonded to H, and to 4 W of the surface; its sort is unchecked against measurements", "r²SCAN": 28.47, "RPBE": 28.64, "PBEsol": 28.66}], "agreement": {"margin": 0.1, "all methods": {"on_each_member's_sign": {"agree": 7, "disagree": 0}, "on_each_pair's_order": {"agree": 18, "disagree": 0, "too_close_to_tell": 3}}, "RPBE against r²SCAN": {"on_each_member's_sign": {"agree": 7, "disagree": 0}, "on_each_pair's_order": {"agree": 18, "disagree": 0, "too_close_to_tell": 3}, "mean_difference": 0.141, "mean_absolute_difference_as_percent_of_the_mean_size": 0.5, "mean_absolute_difference_in_changes_between_members_as_percent_of_their_mean_size": 8.5}, "PBEsol against r²SCAN": {"on_each_member's_sign": {"agree": 7, "disagree": 0}, "on_each_pair's_order": {"agree": 18, "disagree": 0, "too_close_to_tell": 3}, "mean_difference": 0.124, "mean_absolute_difference_as_percent_of_the_mean_size": 0.4, "mean_absolute_difference_in_changes_between_members_as_percent_of_their_mean_size": 16.8}}}, {"quantity": "shift from free GeH4's Ge bonded to 4 H, in eV", "methods_and_checks": ["Plane-wave PAW DFT in VASP 6.6.1, as the difference of total energies with and without a core hole, corrected on a surface for the hole's periodic images. Each functional takes the same structure, which r²SCAN+rVV10 in our DFT code relaxed, mostly from a learned potential's proposal. Each element's binding energies are tied to one measured line, so the functionals' agreement on their size shows little, and it's their changes between members that test them. The runs have a frozen core, and on our test molecules r²SCAN's 2p shifts of Al, Si, P and S were on average 6 to 7% larger than all-electron PySCF's, by up to 0.6 eV, and some metals' were off by as large a share or more. A small shift whose initial- and final-state parts nearly cancel can be off by a larger one. A member with unlike atoms of an element gives the sort that its note names. Unless the quantity names an element, that atom can be of another element from one member to the next, as the one that binds comes first. Outside metals each face has its own zero, its vacuum level, so a change of binding energy between faces includes that of their potentials, and spectra wouldn't show it as it stands. Members can differ in their site and coverage, and their own records have the known errors."], "members": [{"member": "bare Cu(111)", "note": "3d5/2 of Ge in GeH3, bonded to 3 H, and to 3 Cu of the surface; counted from free GeH4's Ge bonded to 4 H; its sort is unchecked against measurements", "r²SCAN": -2.71, "RPBE": -2.85, "PBEsol": -2.59}, {"member": "bare Co(0001)", "note": "3d5/2 of Ge in GeH, bonded to H, and to 3 Co of the surface; counted from free GeH4's Ge bonded to 4 H; its sort is unchecked against measurements", "r²SCAN": -2.95, "RPBE": -3.04, "PBEsol": -2.72}, {"member": "bare Ru(0001)", "note": "3d5/2 of Ge in GeH, bonded to H, and to 3 Ru of the surface; counted from free GeH4's Ge bonded to 4 H; its sort is unchecked against measurements", "r²SCAN": -3.17, "RPBE": -3.19, "PBEsol": -2.88}, {"member": "Ru(0001), with a quarter layer of O in hcp hollows (2×2)", "note": "3d5/2 of Ge in GeH3, bonded to 3 H, and to 3 Ru of the surface; counted from free GeH4's Ge bonded to 4 H; its sort is unchecked against measurements", "r²SCAN": -2.44, "RPBE": -2.51, "PBEsol": -2.29}, {"member": "bare Mo(110)", "note": "3d5/2 of Ge in GeH, bonded to H, and to 4 Mo of the surface; counted from free GeH4's Ge bonded to 4 H; its sort is unchecked against measurements", "r²SCAN": -3.83, "RPBE": -3.84, "PBEsol": -3.53}, {"member": "Mo(110), with half a layer of O in threefold hollows (2×1)", "note": "3d5/2 of Ge in GeH3, bonded to 3 H, and to 3 Mo of the surface; counted from free GeH4's Ge bonded to 4 H; its sort is unchecked against measurements", "r²SCAN": -2.59, "RPBE": -2.66, "PBEsol": -2.46}, {"member": "bare W(110)", "note": "3d5/2 of Ge in GeH, bonded to H, and to 4 W of the surface; counted from free GeH4's Ge bonded to 4 H; its sort is unchecked against measurements", "r²SCAN": -3.46, "RPBE": -3.52, "PBEsol": -3.27}], "agreement": {"margin": 0.1, "all methods": {"on_each_member's_sign": {"agree": 7, "disagree": 0}, "on_each_pair's_order": {"agree": 21, "disagree": 0}}, "RPBE against r²SCAN": {"on_each_member's_sign": {"agree": 7, "disagree": 0}, "on_each_pair's_order": {"agree": 21, "disagree": 0}, "mean_difference": -0.0657, "mean_absolute_difference_as_percent_of_the_mean_size": 2.2, "mean_absolute_difference_in_changes_between_members_as_percent_of_their_mean_size": 8.5}, "PBEsol against r²SCAN": {"on_each_member's_sign": {"agree": 7, "disagree": 0}, "on_each_pair's_order": {"agree": 21, "disagree": 0}, "mean_difference": 0.201, "mean_absolute_difference_as_percent_of_the_mean_size": 6.7, "mean_absolute_difference_in_changes_between_members_as_percent_of_their_mean_size": 14.8}}}, {"quantity": "shift from the substrate's own line, of a surface atom that the species has changed, in eV", "methods_and_checks": ["Plane-wave PAW DFT in VASP 6.6.1, as the difference of total energies with and without a core hole, corrected on a surface for the hole's periodic images. Each functional takes the same structure, which r²SCAN+rVV10 in our DFT code relaxed, mostly from a learned potential's proposal. Each element's binding energies are tied to one measured line, so the functionals' agreement on their size shows little, and it's their changes between members that test them. The runs have a frozen core, and on our test molecules r²SCAN's 2p shifts of Al, Si, P and S were on average 6 to 7% larger than all-electron PySCF's, by up to 0.6 eV, and some metals' were off by as large a share or more. A small shift whose initial- and final-state parts nearly cancel can be off by a larger one. A member with unlike atoms of an element gives the sort that its note names. Unless the quantity names an element, that atom can be of another element from one member to the next, as the one that binds comes first. Outside metals each face has its own zero, its vacuum level, so a change of binding energy between faces includes that of their potentials, and spectra wouldn't show it as it stands. Members can differ in their site and coverage, and their own records have the known errors."], "members": [{"member": "bare Cu(111)", "note": "2p3/2 of surface Cu bonded to 9 Cu, and to Ge of the species; its sort is unchecked against measurements", "r²SCAN": -0.1, "RPBE": -0.09, "PBEsol": -0.1}, {"member": "bare Co(0001)", "note": "2p3/2 of surface Co bonded to H and 9 Co, and to Ge of the species; its own record has a doubt; its sort is unchecked against measurements", "r²SCAN": -0.04, "RPBE": -0.1, "PBEsol": -0.12}, {"member": "bare Ru(0001)", "note": "3d5/2 of surface Ru bonded to H and 9 Ru, and to Ge of the species; its sort is unchecked against measurements", "r²SCAN": -0.33, "RPBE": -0.33, "PBEsol": -0.33}, {"member": "Ru(0001), with a quarter layer of O in hcp hollows (2×2)", "note": "3d5/2 of surface Ru bonded to H, O and 9 Ru, and to Ge of the species; its sort is unchecked against measurements", "r²SCAN": 0.02, "RPBE": 0.0, "PBEsol": -0.01}, {"member": "bare Mo(110)", "note": "3d5/2 of surface Mo bonded to H and 10 Mo, and to Ge of the species; its sort is unchecked against measurements", "r²SCAN": -0.18, "RPBE": -0.2, "PBEsol": -0.21}, {"member": "Mo(110), with half a layer of O in threefold hollows (2×1)", "note": "3d5/2 of surface Mo bonded to H, O and 10 Mo, and to Ge of the species; its sort is unchecked against measurements", "r²SCAN": 0.14, "RPBE": 0.1, "PBEsol": 0.09}, {"member": "bare W(110)", "note": "4f7/2 of surface W bonded to H and 10 W, and to Ge of the species; its sort is unchecked against measurements", "r²SCAN": -0.22, "RPBE": -0.22, "PBEsol": -0.22}], "agreement": {"margin": 0.1, "all methods": {"on_each_member's_sign": {"agree": 3, "disagree": 0, "too_close_to_tell": 4}, "on_each_pair's_order": {"agree": 13, "disagree": 0, "too_close_to_tell": 8}}, "RPBE against r²SCAN": {"on_each_member's_sign": {"agree": 3, "disagree": 0, "too_close_to_tell": 4}, "on_each_pair's_order": {"agree": 14, "disagree": 0, "too_close_to_tell": 7}, "mean_difference": -0.0186, "mean_absolute_difference_as_percent_of_the_mean_size": 14.6, "mean_absolute_difference_in_changes_between_members_as_percent_of_their_mean_size": 15.3}, "PBEsol against r²SCAN": {"on_each_member's_sign": {"agree": 3, "disagree": 0, "too_close_to_tell": 4}, "on_each_pair's_order": {"agree": 13, "disagree": 0, "too_close_to_tell": 8}, "mean_difference": -0.0271, "mean_absolute_difference_as_percent_of_the_mean_size": 18.4, "mean_absolute_difference_in_changes_between_members_as_percent_of_their_mean_size": 18.2}}}]}